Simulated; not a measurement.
{"formula": "CsBiSeS", "space_group": "R3m", "property": "relaxed structure and formation energy", "method": {"name": "r²SCAN+rVV10", "program": "dft"}, "notes": ["A learned potential took the relaxation's first steps, and DFT finished it. No distortion of lower symmetry was looked for, except any that an order of spins or orbitals brings, so the crystal may be unstable against one.", "The values with spin–orbit coupling rest on a further run, with no atom moved. All the others leave it out. In our tests on four compounds of Pb, formation energies lay 0.12 eV per atom below measured enthalpies on average without the coupling, and 0.03 below with it.", "The hull is built from a list of measured and predicted phases of these elements, in the same method. Most of those were relaxed by a learned potential and then loosely by DFT, which in a few left the potential's cell as it was.", "Without spin–orbit coupling, which lowers free atoms of Tl, Pb, Bi and Po, the cohesive energy is too high.", "The formation energy is relative to bcc Cs, rhombohedral Bi, trigonal Se and orthorhombic S₈.", "Our list of phases has no other structure of this formula, so none was compared.", "Without spin–orbit coupling, the gap in r²SCAN+rVV10 of a compound of Pb, Bi or Po can be far wider than the real one, as it is in PbTe and Bi₂Te₃.", "With spin–orbit coupling a gap in r²SCAN+rVV10 is usually too narrow, so it needn't be nearer the real one than the gap without."], "structure": {"cell": {"a": 4.227, "c": 24.643}, "sites": [["Cs", "3a", 0, 0, 0], ["Bi", "3a", 0, 0, 0.4937], ["Se", "3a", 0, 0, 0.2276], ["S", "3a", 0, 0, 0.7654]], "relaxed_in": "r²SCAN+rVV10", "before_relaxation": {"source": "a calculated one from the Open Quantum Materials Database", "space_group": "R3m", "cell": {"a": 4.305, "c": 24.719}, "sites": [["Cs", "3a", 0, 0, 0], ["Bi", "3a", 0, 0, 0.4936], ["Se", "3a", 0, 0, 0.2272], ["S", "3a", 0, 0, 0.7659]]}}, "values": {"formation_energy_eV_per_atom": -0.927, "energy_above_hull_meV_per_atom": 3, "cohesive_energy_eV_per_atom": 3.2, "band_gap_eV": 1.5, "gap_is_direct": false, "least_direct_gap_eV": 1.88, "density_g_per_cm3": 5.92, "volume_Å3_per_atom": 31.78, "magnetic_order": "none", "formation_energy_with_spin_orbit_eV_per_atom": -0.845, "band_gap_with_spin_orbit_eV": 0.96, "least_direct_gap_with_spin_orbit_eV": 1.34, "dimensions_of_bonding": 3, "is_polar": true, "nearest_neighbours_Å": {"Bi–S": 2.87, "Bi–Se": 2.95, "Cs–S": 3.45}, "neighbours": {"Cs": "3 S at 3.45 Å and 3 Se at 3.57 Å", "Bi": "3 S at 2.87 Å and 3 Se at 2.95 Å [BiS₃Se₃ octahedron, angles 87 to 95°]", "Se": "3 Bi at 2.95 Å and 3 Cs at 3.57 Å", "S": "3 Bi at 2.87 Å and 3 Cs at 3.45 Å"}, "lowest_mixture_of_other_formulas": [{"formula": "CsBiS2", "space_group": "R-3m", "share_of_atoms": 0.5, "formation_energy_eV_per_atom": -0.935, "structure_is_by_analogy": true}, {"formula": "CsBiSe2", "space_group": "R-3m", "share_of_atoms": 0.5, "formation_energy_eV_per_atom": -0.924, "structure_is_by_analogy": true}], "energy_above_that_mixture_meV_per_atom": 3}, "notes_on_the_results": {"notes": ["Through its 3 Se and 3 S, Bi shares edges with 6 Bi. That count leaves out Cs.", "No moments survive from a start with parallel spins.", "The band gap is indirect, from a point near k = (0.23, 0.23, 1.5) to the zone-boundary point k = (0, 0, 1.5). The least direct gap lies at the zone-boundary point k = (0, 0, 1.5). Here k is in the reciprocal axes of the conventional cell."], "on_the_method": {"known_error": "On compounds with a large volume per atom in our tests, it missed measured formation enthalpies by 0.06 eV per atom and volumes by 1.7% on average. Its competing phases and elements may have used any of our builds. Put on one zero, their energies agreed within 0.13 meV per atom in nine of ten, but about one magnetic run in fifty ended in another state."}}, "run_times": {"relaxation_and_ground_state": ["The learned potential PET-MAD, first guess at the structure, which DFT may not use (4 atoms): 13 s on 4 vCPUs (Intel Xeon).", "r²SCAN+rVV10 single point, 3 runs (4 atoms): from 4 s (50 k-points) to 16 s (81 k-points, spin-polarised) on 4 vCPUs (Intel Xeon), summing to 32 s.", "r²SCAN+rVV10 relaxation (4 atoms, 81 k-points, 6 steps): 8 s on 4 vCPUs (Intel Xeon).", "r²SCAN+rVV10 single point with band energies, 3 runs (4 atoms, 100 k-points): from 6 s (bands at 22 k-points) to 9 s (bands at 51 k-points) on 4 vCPUs (Intel Xeon), summing to 23 s.", "r²SCAN+rVV10+SOC single point with band energies (4 atoms, 50 k-points, bands at 10 k-points): 11 s on 4 vCPUs (Intel Xeon).", "r²SCAN+rVV10+SOC single point with band energies (4 atoms, 50 k-points, with a search for the band edges over many further k-points): 11 s on 16 vCPUs (Intel Xeon).", "Together these used 8.7 vCPU-minutes."]}}